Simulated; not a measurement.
{"step": "Si–H + NH₃ → Si–NH₂ + H₂", "site": "a dangling bond on Si, backed by two Si and one O", "place": "0.4 Å into the Si from interface 1, the upper (001) face of Si under HfO₂", "stack": "HfO₂ on Si(001)", "series": ["a molecule that takes the H off one passivated site (at H113, a dangling bond on Si, backed by two Si and one O) in a stack of HfO₂ on Si(001), by the molecule", "the step X–H + NH₃ → X–NH₂ + H₂ (X is the site's own atom), at the dangling bonds in a stack of HfO₂ on Si(001)"], "model": "The clean cell has 237 atoms and is 10.9 × 10.9 Å in the plane. It repeats 17 Å of Si and 14 Å of amorphous HfO₂, with no vacuum. The cell is a periodic stack of 17 Å of Si(001), at its own r²SCAN lattice in the plane, and 14 Å of amorphous HfO₂, of about 10.0 g/cm³. The channel's two faces have 24 Si–O and 4 Si–H bonds, and 2 Si–Si between their own atoms. The film has just enough oxygen to close every shell. The learned potentials NEP89 and PET-MAD melted the film and cooled it over about 160 ps, with restraints that kept the faces' chosen bonds, the layers and a small dipole, and kept it from crystallising. It was chosen from several such quenches for a clean gap and a weak field in the channel, in r²SCAN. r²SCAN made and undid 24 defects in it, to let it settle, and relaxed its atoms and its period. A real interface has many local structures, and this is only one model.", "method": "Plane-wave PAW DFT in our DFT code, with waves that fade out about a cutoff of 510 eV and end at 561, the one k-point (¼, ¼, ¼) and 0.01 eV of Gaussian smearing. A model of springs sketched routes for this step, with its possible partners and the sides from which they meet. PET-MAD and another learned potential followed those, and proposed 7 routes. The meta-GGA r²SCAN took a single point at each one's top, and relaxed the ends of the lowest 2, with all atoms free in a fixed lattice. It ran a climbing-image nudged elastic band of five inner images on 2 of them, and the one with about the lowest top is given, with a preference for the named bonds and for low ends. That path dipped under an end, so it was run again from the dip. The screened hybrid HSE06 then relaxed that route's ends and band again. The values in the double range-separated hybrid HISS are single points on HSE06's structures. The values in r²SCAN+rVV10 and the GGA RPBE are single points on r²SCAN's structures. The periodic images of each stage's fitted dipole are removed by this study's own model of layered dielectrics. Every functional's start, top and end were solved with a search for lower electronic states. This is one step at one site of one model, and another mechanism can be lower. The energies have no vibrations, tunnelling or temperature.", "known_errors": "Against 10 measured activation energies of H₂'s reaction with dangling bonds and of the H's loss, with zero-point terms, HSE06 was 0.35 eV off on average (16% of their size). That missed our marks, but beat predicting no change between like cases. The others' mean misses were: HISS 0.36 eV (17%), r²SCAN 0.39 eV (18%). At the Si and Ge of a channel, its barriers counted from H₂ in the gas were on average 0.33 eV too low (21%), and its energies to free an H atom 0.48 eV too high (18%). Some of the measured barriers count from H₂ dissolved in the oxide, which could move that first error by 0.1 eV (6%) either way. Those are all in Si, SiGe, SiC or SiO₂, and no other material's, passivant's or step's energy was checked. In 162 cases drawn at random, a wider search from another seed found a top over 0.1 eV lower in r²SCAN for 11, by up to 1.05 eV (65% of its barrier). In 124 cases, VASP's r²SCAN barrier on the same structures differed by 0.01 eV on average (0.9%).", "notes": ["In r²SCAN another route's end, with the products placed otherwise, lies 0.05 eV under this one's, so the barrier from there is that much higher."], "conventions": "The reaction energy is the end's less the start's. Each is this route's own local minimum, with the reactants or the products side by side, and their lowest form can lie well under it. Atoms keep their numbers in the clean stack, but for added ones and the site's own H, which follow those, and z runs across the layers. Each near atom is given in one periodic image, so a bond may cross the cell's edge. An IAO charge is an atom's charge in our DFT code's intrinsic atomic orbitals.", "bonds_in_HSE06": {"broken": ["Si102–H238", "Hf146–N239", "N239–H242"], "formed": ["Si102–N239", "H238–H242"]}, "barrier_eV": {"HSE06": 1.45, "HISS": 1.65, "r²SCAN": 1.48, "r²SCAN+rVV10": 1.47, "RPBE": 1.3}, "reverse_barrier_eV": {"HSE06": 1.46, "HISS": 1.67, "r²SCAN": 1.53, "r²SCAN+rVV10": 1.54, "RPBE": 1.31}, "reaction_energy_eV": {"HSE06": -0.01, "HISS": -0.02, "r²SCAN": -0.06, "r²SCAN+rVV10": -0.07, "RPBE": -0.01}, "eV over the neutral passivated site alone and NH₃ in the gas": {"start": {"HSE06": 0.43, "HISS": 0.35, "r²SCAN": 0.18, "r²SCAN+rVV10": -0.11, "RPBE": 1.03}, "top": {"HSE06": 1.88, "HISS": 2.0, "r²SCAN": 1.66, "r²SCAN+rVV10": 1.37, "RPBE": 2.33}, "end": {"HSE06": 0.42, "HISS": 0.33, "r²SCAN": 0.12, "r²SCAN+rVV10": -0.18, "RPBE": 1.02}}, "agreement_of_the_functionals": {"spread_of_the_barrier": "0.35 eV, or 24% of HSE06's barrier", "all_give_the_reaction_energy_one_sign": true}, "paths": {"HSE06": {"distance_along_it_angstrom": [0.0, 2.15, 4.98, 7.14, 8.92, 10.43, 11.77], "uncorrected_energy_eV": [0.0, 0.79, 0.63, 1.5, 0.98, 0.12, -0.01], "lengths_angstrom": {"Si102–H238": [1.47, 1.46, 1.63, 2.18, 2.76, 3.18, 3.45], "Si102–N239": [3.11, 2.34, 1.85, 1.85, 1.85, 1.7, 1.73], "Hf146–N239": [2.4, 2.95, 3.23, 3.41, 3.3, 3.27, 3.23], "H238–H242": [2.26, 2.43, 2.46, 1.89, 1.8, 0.75, 0.75], "N239–H242": [1.01, 1.01, 1.03, 1.02, 1.03, 2.06, 2.81]}}, "r²SCAN": {"distance_along_it_angstrom": [0.0, 1.9, 4.67, 6.83, 9.53, 11.03, 13.02], "uncorrected_energy_eV": [0.0, 0.78, 0.66, 1.52, 0.11, 0.06, -0.06], "lengths_angstrom": {"Si102–H238": [1.47, 1.46, 1.61, 2.15, 3.15, 3.19, 3.45], "Si102–N239": [3.11, 2.45, 1.85, 1.85, 1.7, 1.73, 1.74], "Hf146–N239": [2.39, 2.86, 3.21, 3.38, 3.27, 3.13, 3.22], "H238–H242": [2.25, 2.4, 2.47, 1.92, 0.75, 0.74, 0.74], "N239–H242": [1.01, 1.01, 1.03, 1.03, 2.05, 2.42, 2.81]}}}, "hydrogen's_vibrations_in_r²SCAN": {"moving_atoms_with_all_others_held": ["H238", "H242"], "harmonic_modes_per_cm": {"start": [685, 873, 950, 1232, 2246, 3386], "top": ["450i", 1022, 1065, 1201, 1585, 3193], "end": [259, 403, 465, 490, 591, 4347]}, "zero_point_energy_to_add_eV": {"barrier": {"H": -0.081, "D": -0.057}, "reverse_barrier": {"H": 0.094, "D": 0.066}, "reaction_energy": {"H": -0.175, "D": -0.124}}}, "rates": {"about": "Estimates as (kT/h) exp(−barrier/kT), with any zero-point term above, and with no entropy or tunnelling. They are for atoms that already lie as at that end, so the supply of a reactant isn't in them. A barrier under 0.15 eV has none, nor has a path with no top between its ends, or an end that is held or that lies over a dip. The isotope ratio is from the harmonic partition functions of the modes above. An error of 0.1 eV is a factor of 18 at 125 °C, and of 6 at 400 °C.", "forward at 125 °C": {"log10_per_second": {"HSE06": -4.4, "HISS": -6.9, "r²SCAN": -4.8, "r²SCAN+rVV10": -4.7, "RPBE": -2.5}, "spread_in_decades": 4.4, "rate_over_that_with_D_for_every_moving_H": 2.3}, "forward at 400 °C": {"log10_per_second": {"HSE06": 2.9, "HISS": 1.4, "r²SCAN": 2.7, "r²SCAN+rVV10": 2.7, "RPBE": 4.0}, "spread_in_decades": 2.6, "rate_over_that_with_D_for_every_moving_H": 1.8}, "reverse at 125 °C": {"log10_per_second": {"HSE06": -6.8, "HISS": -9.4, "r²SCAN": -7.6, "r²SCAN+rVV10": -7.8, "RPBE": -4.9}, "spread_in_decades": 4.5, "rate_over_that_with_D_for_every_moving_H": 0.9}, "reverse at 400 °C": {"log10_per_second": {"HSE06": 1.5, "HISS": -0.1, "r²SCAN": 1.0, "r²SCAN+rVV10": 0.9, "RPBE": 2.6}, "spread_in_decades": 2.7, "rate_over_that_with_D_for_every_moving_H": 1.3}}, "electrons_in_HSE06": {"gap of Si, eV": 1.13, "start": {"iao_charges": {"H238": -0.11, "N239": -0.73, "H240": 0.32, "H241": 0.29, "H242": 0.29, "Si102": 0.65}}, "top": {"iao_charges": {"H238": -0.2, "N239": -0.71, "H240": 0.33, "H241": 0.33, "H242": 0.33, "Si102": 0.78}, "localised orbitals over the valence edge of Si": [{"eV": 0.65, "spin": "both", "filling": 1.0, "largest_shares": {"Si102": 0.12, "H238": 0.12, "Si97": 0.11, "Si86": 0.09}}]}, "end": {"iao_charges": {"H238": 0.03, "N239": -0.9, "H240": 0.29, "H241": 0.3, "H242": -0.01, "Si102": 0.97}}}, "ends_in_HSE06": {"start": [{"atom": "H238", "bonds_angstrom": {"Si102": 1.472}}, {"atom": "N239", "bonds_angstrom": {"H241": 1.011, "H242": 1.013, "H240": 1.017, "Hf146": 2.398}, "bond_angles_degrees": [102.8, 105.5, 106.6, 108.6, 115.4, 117.3]}, {"atom": "H240", "bonds_angstrom": {"N239": 1.017}}, {"atom": "H241", "bonds_angstrom": {"N239": 1.011}}, {"atom": "H242", "bonds_angstrom": {"N239": 1.013}}, {"atom": "Si102", "bonds_angstrom": {"H238": 1.472, "O107": 1.652, "Si94": 2.344, "Si93": 2.385}, "bond_angles_degrees": [101.8, 105.4, 107.6, 112.8, 114.2, 114.8]}], "end": [{"atom": "H238", "bonds_angstrom": {"H242": 0.745}}, {"atom": "N239", "bonds_angstrom": {"H241": 1.013, "H240": 1.015, "Si102": 1.731}, "bond_angles_degrees": [109.1, 109.3, 114.0]}, {"atom": "H240", "bonds_angstrom": {"N239": 1.015}}, {"atom": "H241", "bonds_angstrom": {"N239": 1.013}}, {"atom": "H242", "bonds_angstrom": {"H238": 0.745}}, {"atom": "Si102", "bonds_angstrom": {"O107": 1.66, "N239": 1.731, "Si93": 2.327, "Si94": 2.387}, "bond_angles_degrees": [99.1, 106.6, 108.6, 109.2, 116.5, 117.2]}]}, "near_atoms_in_HSE06_angstrom": {"start": {"H242": [0.28, 1.62, -1.27], "N239": [-0.16, 1.99, -0.44], "H240": [-0.4, 2.97, -0.6], "H241": [-1.03, 1.49, -0.35], "H238": [-0.45, -0.33, -0.41], "O227": [1.72, 0.08, 1.42], "Si102": [-1.19, -0.68, -1.64], "O139": [-0.78, -1.87, 1.58], "O199": [-0.33, 1.04, 2.37], "Hf146": [1.25, 2.11, 1.5], "O107": [-2.24, -1.83, -1.08], "Hf185": [0.33, -0.73, 3.05], "O108": [1.74, -2.36, -0.33], "O177": [-2.86, 0.3, 1.72], "O110": [2.32, 2.86, -0.03], "Si94": [0.41, -1.55, -3.11], "Hf141": [3.03, -1.37, 1.14], "Hf163": [-2.02, 2.19, 2.22], "O195": [-0.24, 3.47, 1.66], "Si97": [1.5, -3.1, -1.78], "Si93": [-2.25, 1.16, -2.73], "Si99": [2.53, 3.15, -1.6], "O114": [-3.15, 2.97, 0.18], "O109": [4.36, -0.52, -0.1], "Si81": [1.93, -0.09, -4.18], "Si89": [3.36, 1.29, -2.81], "Si101": [-3.35, -2.92, -1.63], "Si103": [-3.71, 2.38, -1.24], "Si96": [0.69, 3.97, -2.92], "Si88": [-0.82, 2.54, -4.11], "Si98": [4.95, 0.13, -1.46], "O115": [-1.76, 4.82, -0.92], "Si104": [-0.7, -5.36, -1.89]}, "top, those over 0.1 Å from the start": {"H242": [0.0, 0.0, 0.0], "N239": [-0.82, 0.45, -0.41], "H240": [-0.61, 1.43, -0.61], "H241": [-1.61, 0.4, 0.31], "H238": [0.46, -1.26, -1.34], "Si102": [-1.45, -0.39, -1.93], "Hf146": [1.31, 2.1, 1.68], "O107": [-2.31, -1.57, -1.13], "O108": [1.95, -2.51, -0.34], "O177": [-2.8, 0.52, 1.46], "O110": [1.95, 2.59, -0.13], "Si94": [0.4, -1.43, -2.92], "O195": [-0.21, 3.4, 1.54], "Si97": [1.59, -3.13, -1.84], "Si93": [-2.5, 1.41, -2.88], "Si99": [2.35, 3.07, -1.63], "O114": [-3.21, 3.11, 0.14], "O109": [4.46, -0.49, -0.04], "Si101": [-3.34, -2.78, -1.62], "Si103": [-3.82, 2.53, -1.26], "Si88": [-0.91, 2.63, -4.17], "O115": [-1.8, 4.93, -0.96]}, "end, those over 0.1 Å from the start": {"H242": [1.76, -0.2, -1.27], "N239": [-0.76, 0.57, -0.31], "H240": [-0.2, 1.34, -0.67], "H241": [-0.22, 0.05, 0.37], "H238": [1.94, 0.36, -0.81], "O227": [1.7, 0.03, 1.51], "Si102": [-1.32, -0.38, -1.64], "O199": [-0.3, 1.0, 2.49], "Hf146": [1.28, 2.06, 1.71], "O107": [-2.29, -1.59, -1.05], "Hf185": [0.38, -0.81, 3.13], "O177": [-2.88, 0.17, 1.81], "O110": [1.97, 2.58, -0.1], "Si94": [0.32, -1.43, -3.01], "Hf163": [-2.0, 2.11, 2.09], "O195": [-0.26, 3.32, 1.53], "Si93": [-2.39, 1.29, -2.86], "Si99": [2.33, 3.08, -1.6], "Si101": [-3.34, -2.76, -1.59], "Si96": [0.57, 3.98, -2.92], "Si88": [-0.91, 2.62, -4.17], "O115": [-1.91, 4.89, -1.02]}}, "other_routes_in_r²SCAN": ["Its top lies 0.77 eV over the given one's."], "run_times": ["r²SCAN relaxation in our DFT code (237 atoms): 120 s on 16 vCPUs (AMD EPYC).", "r²SCAN single point with a search for lower states in our DFT code (237 atoms): 243 s on 16 vCPUs (AMD EPYC).", "sketches of the reaction's routes from a model of springs: 4 s on 2 vCPUs (AMD EPYC).", "searches for saddles and their ends with a learned potential, and not DFT (241 atoms): 157 s on one shared H100.", "r²SCAN single point in our DFT code, 7 runs (241 atoms): 45 to 124 s each on 16 vCPUs (AMD EPYC, AMD EPYC 9755, Intel Xeon, Intel Xeon 6975P-C).", "r²SCAN relaxation of a reaction's end in our DFT code, 5 runs (241 atoms): 134 to 426 s each on 16 vCPUs (AMD EPYC, Intel Xeon).", "r²SCAN relaxation of a reaction's end in our DFT code, 7 runs (241 atoms): 12 to 22 s each on one H100.", "search of the reaction's routes with the learned potential PET-MAD (241 atoms): 1,216 s on 16 vCPUs (AMD EPYC).", "r²SCAN elastic band in our DFT code, 3 runs (241 atoms): 106 to 119 s each on one H100.", "r²SCAN single point with a search for lower states in our DFT code, 3 runs (241 atoms): 17 to 32 s each on one H100.", "HSE06 relaxation in our DFT code (237 atoms): 712 s on 16 vCPUs (AMD EPYC).", "HSE06 single point with a search for lower states in our DFT code (237 atoms): 1,194 s on 32 vCPUs (AMD EPYC).", "HSE06 relaxation of a reaction's end in our DFT code, 2 runs (241 atoms): 26 to 27 s each on one H100.", "HSE06 elastic band in our DFT code (241 atoms): 218 s on one H100.", "HSE06 single point with a search for lower states in our DFT code, 3 runs (241 atoms): 61 to 62 s each on one H100.", "HISS single point with a search for lower states in our DFT code, 3 runs (241 atoms): 80 to 100 s each on one H100.", "HISS single point with a search for lower states in our DFT code (237 atoms): 1,365 s on 32 vCPUs (AMD EPYC).", "RPBE single point with a search for lower states in our DFT code, 3 runs (241 atoms): 12 to 18 s each on one H100.", "RPBE single point with a search for lower states in our DFT code (237 atoms): 220 s on 16 vCPUs (AMD EPYC).", "r²SCAN+rVV10 single point with a search for lower states in our DFT code, 3 runs (241 atoms): 14 to 24 s each on one H100.", "r²SCAN+rVV10 single point with a search for lower states in our DFT code (237 atoms): 256 s on 16 vCPUs (AMD EPYC).", "r²SCAN displacements of hydrogen in our DFT code, 3 runs (241 atoms): 638 to 718 s each on 16 vCPUs (AMD EPYC 9755)."]}